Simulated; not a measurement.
{"reaction": "SbH2(NHtBu) → SbH2 + NHtBu", "what": "Loss of NHtBu from (tert-butylamido)dihydridoantimony as a radical, in the gas", "ligands": {"NHtBu": "tert-butylamido"}, "about": "Each species is calculated as one uncharged molecule in vacuum, in its lowest form found, whatever its form in a real solid, liquid or vapour. Molecules are chosen to fill series, and some have never been made.", "series": ["Loss of NHtBu from MH2(NHtBu) as a radical, in the gas", "Loss of X from SbH2X as a radical, in the gas", "Loss of NHtBu from Sb(NHtBu)Z2 as a radical, in the gas"], "method": {"program": "The DFT code, in Gaussian basis sets, with all electrons and scalar relativity (X2C).", "structures": "Shapes, conformers and spins were searched with the learned potential OrbMol-v2. The lowest few of each spin were then relaxed in PBE0-D3(BJ), which also gave the harmonic vibrations. That used x2c-TZVPPall on C and H, and the energies' basis on other atoms.", "energies": "Single points on those structures, each with a search for lower electronic states, in x2c-TZVPPall (quadruple zeta from K on) with added diffuse functions, and with no counterpoise correction. Open shells are unrestricted, and so is a singlet where that lowers it. Each species has the spin that is lowest in ωB97M-V, which is the main method. ωB97M(2) is a double hybrid.", "CCSD(T)": "On restricted Hartree–Fock orbitals, in x2c-TZVPPall, plus MP2's change on going to x2c-QZVPPall with added diffuse functions. Hf to Hg instead have cc-pwCVTZ-PP and cc-pwCVQZ-PP, with core potentials. The valence is correlated, with any shells just under it, and the rest is frozen. It isn't extrapolated to a complete basis.", "thermal_terms": "An ideal gas at 1 bar, of rigid rotors with PBE0-D3(BJ)'s unscaled harmonic vibrations. The entropy of modes under about 100 cm⁻¹ is damped by Grimme's formula. Only one conformer counts, so entropies and free energies of floppy molecules are rough. All the methods share these terms, and the spin–orbit shift.", "charges_and_bond_orders": "Intrinsic charges and spin populations come from the DFT code's own form of intrinsic atomic orbitals, and bond orders are Wiberg–Mayer indices in similar orbitals.", "spin_orbit_coupling": "Its shift is that of self-consistent two-component PBE0, in a triple-zeta basis with spin–orbit core potentials on heavy atoms. A light degenerate radical has its first-order lowering instead, and a free F, Cl or Br atom has its hydride's shift plus that lowering (an atom's from the DFT code's built-in PBE atom)."}, "check_against_measurements": "This reaction counts as unchecked, as the check had too few cases like it. On 36 measured main-group bond enthalpies (nearly all to H, halogens or alkyls, and none of them to Ga or In), ωB97M-V is off by a mean of 10 kJ/mol (3.1%), and passes the marks that were set beforehand.", "check_of_the_search": "Of 139 random reactions that were searched again, with 2.5 times the effort and other random starts, 0 of 263 species and 2 of 32 saddles came out over 4 kJ/mol lower. The largest fall in a barrier was 41 kJ/mol (13%). The reaction enthalpies moved by a mean of 0.1 kJ/mol (0.04%). That leaves out 1 whose repeat hadn't ended.", "products_less_reactants": {"enthalpy_at_298_K_kJ_per_mol": {"ωB97M-V": 229.3, "PBE0-D3(BJ)": 223.0, "r²SCAN-D4": 209.4, "ωB97M(2)": 238.8, "CCSD(T)": 233.0}, "agreement": "The 5 values agree on its sign. They span 29 kJ/mol, or 13% of ωB97M-V's.", "its_parts_kJ_per_mol": {"ωB97M-V electronic energy": 243.9, "spin–orbit shift": -1.0, "PBE0-D3(BJ) zero-point energy": -18.3, "heating to 298 K": 4.6}, "PBE0-D3(BJ)_entropy_at_298_K_J_per_mol_K": 174, "ωB97M-V_Gibbs_energy_at_1_bar_kJ_per_mol": {"298 K": 177, "500 K": 141, "700 K": 106}, "D3(BJ)_dispersion's_part_of_PBE0's_value_kJ_per_mol": 14.0}, "the_broken_bond_in_PBE0-D3(BJ)": {"ligand": "NHtBu", "distances_Å": {"Sb–N": 2.027}, "bond_order": 0.91, "relaxed_force_constant_N_per_m": 251, "ligand's_intrinsic_charge_e": -0.32, "ligand's_Bader_charge_e": -0.5, "electronic_energy_to_part_the_unrelaxed_fragments_kJ_per_mol": 242, "their_relaxation_afterwards_kJ_per_mol": {"the rest": 0, "the ligand": -6}}, "ceilings_on_the_rate": {"method": "A rough ceiling, as no path was searched: the equilibrium constant, times the rate at which the two products would rejoin if every collision of hard spheres 5 Å across did so, and at most kT/h. A barrier to rejoining, a change of spin or the need to line up makes the real rate lower, perhaps by powers of ten. It's the forward rate alone, in the high-pressure limit, so a small molecule at a reactor's pressure can be far slower, and a surface far faster. The rates aren't checked against measurements, and an error of 10 kJ/mol changes one 8-fold at 300 °C. The methods share their entropies, whose error can be tenfold too, and isn't in the spread.", "200 °C": {"log10_of_the_rate_per_s": {"ωB97M-V": -6.4, "PBE0-D3(BJ)": -5.7, "r²SCAN-D4": -4.2, "ωB97M(2)": -7.4, "CCSD(T)": -6.8}, "spread_across_methods_in_powers_of_ten": 3.2, "in_ωB97M-V": {"set_by": "the products' parting", "ΔH_kJ_per_mol": 229, "log10_of_the_prefactor_of_exp(−ΔH/RT)_per_s": 18.9}}, "300 °C": {"log10_of_the_rate_per_s": {"ωB97M-V": -2.0, "PBE0-D3(BJ)": -1.4, "r²SCAN-D4": -0.2, "ωB97M(2)": -2.9, "CCSD(T)": -2.3}, "spread_across_methods_in_powers_of_ten": 2.7, "in_ωB97M-V": {"set_by": "the products' parting", "ΔH_kJ_per_mol": 228, "log10_of_the_prefactor_of_exp(−ΔH/RT)_per_s": 18.8}}, "400 °C": {"log10_of_the_rate_per_s": {"ωB97M-V": 1.1, "PBE0-D3(BJ)": 1.6, "r²SCAN-D4": 2.6, "ωB97M(2)": 0.3, "CCSD(T)": 0.8}, "spread_across_methods_in_powers_of_ten": 2.3, "in_ωB97M-V": {"set_by": "the products' parting", "ΔH_kJ_per_mol": 227, "log10_of_the_prefactor_of_exp(−ΔH/RT)_per_s": 18.7}}}, "species": [{"species": "SbH2(NHtBu)", "name": "(tert-butylamido)dihydridoantimony", "formula": "C4H12NSb", "spin": "singlet", "starts_relaxed": {"by the learned potential": 32, "by DFT, until clearly higher": 2}, "in_PBE0-D3(BJ)": {"bonds_to_the_centre": [{"ligand": "H", "count": 1, "distances_Å": {"Sb–H": 1.724}, "bond_order": 0.93, "relaxed_force_constant_N_per_m": 208, "ligand's_intrinsic_charge_e": -0.14}, {"ligand": "H", "count": 1, "distances_Å": {"Sb–H": 1.712}, "bond_order": 0.95, "relaxed_force_constant_N_per_m": 221, "ligand's_intrinsic_charge_e": -0.12}, {"ligand": "NHtBu", "count": 1, "distances_Å": {"Sb–N": 2.027}, "bond_order": 0.91, "relaxed_force_constant_N_per_m": 251, "ligand's_intrinsic_charge_e": -0.32}], "angles_degrees": {"H–Sb–H": [90], "H–Sb–N": [96, 100]}, "centre's_charge_e": {"intrinsic": 0.58, "Bader": 1.2}, "dipole_moment_D": 0.82, "highest_filled_level_eV": -6.63, "orbital_gap_eV": 6.03, "zero_point_energy_kJ_per_mol": 398.6, "entropy_at_298_K_J_per_mol_K": 392, "strongest_harmonic_infrared_bands_[cm⁻¹,km/mol]": [[1249, 112], [1896, 189], [1947, 164], [3039, 54], [3124, 52]], "atoms_Å": "Sb 0.000 0.000 0.000; H 0.821 -1.294 -0.791; H -0.228 -0.985 1.382; C -1.781 -1.964 -2.541; C -2.451 -1.503 -1.248; C -3.928 -1.223 -1.513; C -2.326 -2.585 -0.186; N -1.871 -0.255 -0.739; H -0.716 -2.147 -2.382; H -1.885 -1.204 -3.319; H -2.228 -2.890 -2.912; H -4.430 -2.113 -1.900; H -4.426 -0.909 -0.595; H -4.043 -0.427 -2.254; H -1.281 -2.838 0.004; H -2.775 -2.254 0.752; H -2.833 -3.494 -0.514; H -2.078 0.508 -1.369"}}, {"species": "SbH2", "name": "antimony dihydride", "formula": "H2Sb", "spin": "doublet", "⟨S²⟩_in_ωB97M-V": 0.754, "starts_relaxed": {"by the learned potential": 8, "by DFT, until clearly higher": 3}, "in_PBE0-D3(BJ)": {"bonds_to_the_centre": [{"ligand": "H", "count": 2, "distances_Å": {"Sb–H": 1.712}, "bond_order": 0.99, "relaxed_force_constant_N_per_m": 225, "ligand's_intrinsic_charge_e": -0.09}], "angles_degrees": {"H–Sb–H": [90]}, "centre's_charge_e": {"intrinsic": 0.17, "Bader": 0.66}, "centre's_intrinsic_spin_population": 1.05, "dipole_moment_D": 0.24, "highest_filled_level_eV": -6.38, "orbital_gap_eV": 3.27, "zero_point_energy_kJ_per_mol": 28.4, "entropy_at_298_K_J_per_mol_K": 235, "strongest_harmonic_infrared_bands_[cm⁻¹,km/mol]": [[839, 34], [1955, 329]], "atoms_Å": "Sb 0.000 0.000 0.000; H -0.379 -0.362 1.630; H 1.387 -0.999 0.090"}}, {"species": "NHtBu", "name": "tert-butylaminyl radical", "formula": "C4H10N", "smiles": "CC(C)(C)[NH]", "spin": "doublet", "⟨S²⟩_in_ωB97M-V": 0.754}], "run_times": ["search over shapes, conformers and spins, with the learned potential OrbMol-v2, 3 runs (3 to 18 atoms): 14 to 125 s each on 4 vCPUs (AMD EPYC).", "PBE0-D3(BJ) relaxations and vibrations, in the DFT code (18 atoms): 173 s on 8 vCPUs (AMD EPYC).", "single points in four functionals, with PBE0's charges and bond orders, in the DFT code (18 atoms): 105 s on 8 vCPUs (AMD EPYC).", "PBE0-D3(BJ) relaxations and vibrations, in the DFT code, 2 runs (3 to 15 atoms): 41 to 48 s each on 4 vCPUs (AMD EPYC).", "single points in four functionals, with PBE0's charges and bond orders, in the DFT code, 2 runs (3 to 15 atoms): 16 to 65 s each on 4 vCPUs (AMD EPYC).", "PBE0 single points without and with spin–orbit coupling, in the DFT code, 3 runs (3 to 18 atoms): 6 to 109 s each on 4 vCPUs (AMD EPYC).", "CCSD(T) in a triple-zeta basis, and MP2 in a quadruple-zeta one, in the DFT code, 2 runs (15 to 18 atoms): 133 to 163 s each on 16 vCPUs (AMD EPYC).", "CCSD(T) in a triple-zeta basis, and MP2 in a quadruple-zeta one, in the DFT code (3 atoms): 6 s on 4 vCPUs (AMD EPYC).", "PBE0-D3(BJ) single points of the two unrelaxed fragments, in the DFT code (3 atoms): 12 s on 4 vCPUs (AMD EPYC)."]}